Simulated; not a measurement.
{"formula": "Rb3AuI2", "space_group": "Immm", "property": "electric field gradients and quadrupole couplings", "method": {"name": "r²SCAN+rVV10", "program": "dft", "known_error": "These runs use's own PAW data, which differ from the ground state's."}, "notes": ["The gradients are for atoms at rest. Vzz is the tensor's principal value of largest size. A coupling is the size of eQVzz/h, for the isotope's tabulated quadrupole moment Q (Stone, IAEA, INDC(NDS)-0833, 2021). A site's number counts its element's sites in the structure's order.", "Spin–orbit coupling is left out, which can move the gradients at and beside Au and I. In our tests it moved some heavy elements' by next to nothing, and Bi's in Bi₂Se₃ by over half.", "The remaining notes are on the crystal's structure and ground state.", "In our tests on compounds of Rh, Ir, Pd, Pt or Au with oxygen or a halogen, the gap in r²SCAN+rVV10 was typically 30 to 50% narrower than HSE06's, which may itself be too wide."], "values": {"sites": {"Rb1": {"Vzz_1e21_V_per_m2": 1.84, "asymmetry": 0.3, "isotope": "87Rb", "quadrupole_coupling_size_MHz": 5.95, "highest_NQR_line_MHz": 3.02}, "Rb2": {"Vzz_1e21_V_per_m2": -0.89, "asymmetry": 0.32, "isotope": "87Rb", "quadrupole_coupling_size_MHz": 2.87, "highest_NQR_line_MHz": 1.46}, "Au": {"Vzz_1e21_V_per_m2": 1.13, "asymmetry": 0.19, "Vzz_axis": "along a", "isotope": "197Au", "quadrupole_coupling_size_MHz": 15.0, "highest_NQR_line_MHz": 7.55}, "I": {"Vzz_1e21_V_per_m2": 1.13, "asymmetry": 0.17, "isotope": "127I", "quadrupole_coupling_size_MHz": 18.8, "highest_NQR_line_MHz": 5.6}}}, "structure": {"cell": {"a": 5.057, "b": 7.183, "c": 15.192}, "sites": [["Rb", "2a", 0, 0, 0], ["Rb", "4i", 0, 0, 0.3428], ["Au", "2d", 0.5, 0, 0.5], ["I", "4j", 0.5, 0, 0.1698]], "relaxed_in": "r²SCAN+rVV10", "starting_structure": "a calculated one, made by putting other elements into a structure from the Materials Project or the Crystallography Open Database and relaxing it with the learned potential PET-OMat"}, "ground_state": {"method": "r²SCAN+rVV10", "program": "dft", "energy_above_hull_meV_per_atom": 45, "magnetic_order": "none"}, "notes_on_the_results": {"notes": ["By Löwdin's projections in the DFT code, Au's d orbitals hold 9.97 electrons, and dxy + dx²−y² − (dxz + dyz)/2 − dz² is 0.00, with z along the axis of Vzz. These counts move charge from anions to cations, so they compare only between sites with like neighbours, and to about 0.03 electron. A positive imbalance makes Vzz more positive, but uneven p orbitals, which aren't counted, often outweigh it.", "The gradient at Au is less sure than the known error says. Those of linear gold(I) were 11 to 38% too small, and those of square-planar gold(III) up to 1.9 mm/s off, most of all where the measured one is near zero."]}, "run_times": {"this_property": ["r²SCAN+rVV10 single point with electric field gradients (6 atoms, 144 k-points): 22 s on 4 vCPUs (Intel Xeon).", "r²SCAN+rVV10 single point (6 atoms, 144 k-points): 16 s on 4 vCPUs (AMD EPYC).", "Together these used 2.5 vCPU-minutes."]}}